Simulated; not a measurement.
{"formula": "CsUCl5", "space_group": "C2/c", "property": "refractive index and optical absorption", "method": {"name": "r²SCAN+U by independent particles, moved to HSE06's gap, without excitons, local fields, phonons or spin–orbit coupling", "program": "dft", "known_error": "We have no test on magnets, and in our tests on 54 other crystals with direct gaps over 1.2 eV, it missed the refractive index measured below the gap by 3% on average."}, "notes": ["In a magnet one shift for all transitions is crude, and those within an ion's own shell, which colour many such crystals, are missing. With uranium, spin–orbit coupling could lower the edge by anything from almost nothing to about 1.2 eV, and no value from this spectrum is corrected for that. If p, d or f levels of uranium form a band edge, spin–orbit coupling mixes them, which can brighten a weak or forbidden transition, though not one that parity forbids. r²SCAN+U misplaces the f levels of uranium, so the transitions from or to them are unreliable.", "Spin–orbit coupling, which is left out, splits a partly filled f shell, and may change the gap and this spectrum markedly.", "The onsets share the error of HSE06's gap. We have no test on such magnets, and in our tests on four magnetic dioxides of actinides HSE06 missed the measured gap by 0.3 eV on average.", "Coordinates of k are in the reciprocal axes of the conventional cell.", "The remaining notes are on the crystal's structure and ground state.", "The ground state's moments on uranium are the spins alone, without the orbital moments that spin–orbit coupling brings. The real moments on uranium, and their order, may be quite different, or they may vanish.", "In our tests on UO₂, CeO₂ and CeF₃, the gap in r²SCAN+U was about 1 to 3 eV too narrow (against the measured gaps in Chen and Kaltsoyannis, J. Phys. Chem. C 126, 11426, 2022; Lukens et al., Chemical Science, 2023; and Itoh et al., Journal of Luminescence, 2009).", "With spin–orbit coupling a gap in r²SCAN+U is usually too narrow, so it needn't be nearer the real one than the gap without.", "r²SCAN+U can choose the wrong magnetic order, or give one to a crystal that really has none."], "caution": "The crystal's structure or ground state is in some doubt; see the notes after the results.", "values": {"refractive_index_at_long_wavelengths": 1.7, "electronic_permittivity": 2.88, "refractive_index_at_589_nm": 1.73, "refractive_index_at_589_nm_by_polarisation": {"at 14° from c": 1.69, "at 39° from a": 1.74, "along b": 1.75}, "birefringence_at_long_wavelengths": 0.058, "birefringence_at_589_nm": 0.063, "abbe_number": 33, "onset_of_direct_absorption_at_1_per_μm_eV": 4.53, "onset_above_band_gap_eV": 1.18, "onset_of_direct_absorption_at_10_per_μm_eV": 4.95, "direct_absorption_at_589_nm_per_μm": 0, "efficiency_of_an_ideal_solar_cell_0.5_μm_thick_by_direct_absorption_percent": 0.1}, "structure": {"cell": {"a": 12.36, "b": 7.837, "c": 11.125, "beta": 114.55}, "sites": [["Cs", "4e", 0, 0.4974, 0.25], ["U", "4a", 0, 0, 0], ["Cl", "4e", 0, 0.0286, 0.25], ["Cl", "8f", 0.1256, 0.2774, 0.0487], ["Cl", "8f", 0.1851, 0.1892, 0.6069]], "relaxed_in": "r²SCAN+U (U = 1 eV on uranium)", "starting_structure": "a calculated one from the Alexandria database"}, "ground_state": {"method": "r²SCAN+U", "program": "dft", "energy_above_hull_meV_per_atom": 37, "magnetic_order": "antiferromagnetic"}, "notes_on_the_results": {"notes": ["Every transition is moved up by 1.38 eV, which makes the least direct gap 3.36 eV, as in HSE06. That is also its band gap, to within 0.02 eV.", "The transition across r²SCAN+U's least direct gap, at the zone-boundary point k = (0.5, 0.5, 0), is forbidden or nearly so: its Kane energy 2|p|²/m is under 0.01 eV. No transition at that point up to 3.0 eV higher has a mean Kane energy of 1 eV.", "Direct absorption that is under 1 per μm, but can still matter in a thick piece, begins at the least direct gap of 3.36 eV.", "The polarisations' onsets lie close together: their spread, from where one reaches 1 per μm to where all do, is 0.04 eV.", "Up to 10 eV, the mean ε₂, smoothed by 0.1 eV, has peaks of 0.84 at 5.0 eV, 1.7 at 5.9 eV, 2.4 at 7.1 eV and 3.3 at 8.0 eV.", "The remaining notes are on the crystal's structure and ground state.", "The crystal's relaxation moved far from the starting structure."]}, "run_times": {"this_property": ["HSE06 single point with band energies, 2 runs (14 atoms, 18 k-points, spin-polarised): 17 min (bands at 4 k-points) and 25 min (bands at 6 k-points) on 16 vCPUs (Intel Xeon).", "PBEsol+U single point, 2 runs (14 atoms, 9 k-points, spin-polarised): 18 s to 2.6 min each on 4 vCPUs (Intel Xeon).", "PBEsol+U search for the lowest filling of the orbitals (14 atoms, 9 k-points, spin-polarised, light settings): 3.4 min on 4 vCPUs (Intel Xeon).", "r²SCAN+U single point with independent-particle optics, 2 runs (14 atoms, 75 k-points, spin-polarised): 2.8 min (1 k-point for the optics, 53 empty bands) and 23 min (108 empty bands, k·p interpolation between the k-points) on 16 vCPUs (Intel Xeon).", "Together these used 19 vCPU-hours."]}}